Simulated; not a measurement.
{"formula": "EuAuP", "space_group": "P6_3/mmc", "property": "phonon-limited electrical resistivity", "method": {"name": "Harmonic phonons and their coupling to each spin's electrons by linear response in PBEsol, without spin–orbit coupling, and then the Boltzmann equation with the spins held in the ground state's order, whose result our own script scales to the converged plasma energies", "program": "dft", "known_error": "It leaves out magnons and disorder of the spins, and in our tests it gave 0.24 to 0.79 times the measured resistivities of seven magnets that are ordered at 300 K, and Fe's current a polarisation of 21%, against 77% measured in a film (arXiv:2412.20531), but no crystal in those tests has f electrons among its bands."}, "notes": ["The mesh of phonons stands for a supercell 13 Å wide.", "Magnons and disorder of the spins are left out. They add to the resistivity and mix the two spins' currents, the more so the nearer the ordering temperature is, which isn't calculated here. PBEsol treats the f electrons of Eu as ordinary band electrons, which is wrong where they are nearly localised. Spin–orbit coupling, which mixes the spins, is left out too, and may matter with Au.", "A magnet's phonons are interpolated plainly, with no correction from the mesh for the Fermi surface, which can put λ a fifth or more off.", "These numbers are for spins that are held in order, which can itself make directions differ. If the real crystal orders only below 300 K, or not at all, then at 300 K its current isn't polarised, and any disordered moments may scatter more than the phonons do.", "It's in PBEsol since we don't run r²SCAN's linear response on magnets.", "The remaining notes are on the crystal's structure and ground state.", "r²SCAN puts Eu's filled 4f levels too high, which narrows the gap of a compound of divalent Eu or closes it, and its volume can be 5% too small.", "r²SCAN can choose the wrong magnetic order in a metal."], "caution": "Some of these results are doubtful; see the notes after them.", "structure": {"cell": {"a": 4.292, "c": 8.288}, "sites": [["Eu", "2a", 0, 0, 0], ["Au", "2c", "1/3", "2/3", 0.25], ["P", "2d", "1/3", "2/3", 0.75]], "relaxed_in": "r²SCAN", "starting_structure": "a measured one from the Crystallography Open Database"}, "values": {"resistivity_300K_microohm_cm": 49, "resistivity_by_axis_300K_microohm_cm": {"a": 37, "c": 140}, "current_weighted_mean_free_path_300K_nm": null, "size_of_the_currents_spin_polarisation_percent": null, "carriers_by_spin": {"majority": {"plasma_energy_eV": 1.5, "states_at_fermi_level_per_eV_per_atom": 0.31, "electron_phonon_coupling_lambda": 0.17, "transport_electron_phonon_coupling": 0.19}, "minority": {"plasma_energy_eV": 0.7, "states_at_fermi_level_per_eV_per_atom": 0.011, "electron_phonon_coupling_lambda": 0.039, "transport_electron_phonon_coupling": 0.035}}}, "ground_state": {"method": "r²SCAN", "program": "dft", "energy_above_hull_meV_per_atom": 0, "magnetic_order": "ferromagnetic"}, "notes_on_the_results": {"notes": ["The values aren't for the structure given, but for the one to which it relaxes again in PBEsol, where its volume is 4.5% smaller. The moments within its atoms' spheres are 2% below the ground state's, and its net moment is 7.01 μB per formula unit, against the ground state's 7.01.", "The resistivity that is given without an axis is the inverse of the conductivity's mean over directions, any mean free path is a mean too, and each plasma energy a root mean square. The mean free path, weighted by the current, comes out at 31.2 nm.", "The current is shared between the spins by Ziman's formula, as if only phonons scattered, and no collision flipped a spin. Its polarisation is then −6% in the mean over directions, and runs from −10% to +32% with the direction. It isn't settled on the Fermi surface's mesh, so it isn't among the values.", "One spin has only small pockets, whose carriers have few states of that spin to scatter to. By Ziman's formula they carry 53% of the current and give 94% of the mean free path, and the other spin's own path is 5.40 nm. Such pockets depend much on the functional, and collisions that flip a spin would shorten their carriers' paths most. The resistivity rests on them too, and may be far too low. So the mean free path isn't among the values.", "Any mean free path isn't scaled to the converged plasma energies, and its convergence wasn't checked. With an eighth of the points on the mesh for the Fermi surface, the resistivity differs by up to 27%. For a spin that carries much of the current, the density of states on the mesh for the Fermi surface is 10% above the converged one, so λ is probably about as much too high. The phonons' own mesh wasn't refined. At q = (0.5, 0, 0) and q = (0.5, 0, 0.5) in the reciprocal axes of the cell that is given, where a distortion would double the primitive cell, the phonons are merely interpolated, so an instability there could be missed.", "The remaining notes are on the crystal's structure and ground state.", "Spin–orbit coupling takes the ground state's density of states at the Fermi level from 0.23 to 0.55 per eV per atom. So large a change may come from a sharp peak, and is then unreliable."]}, "run_times": {"this_property": ["PBEsol single point, 2 runs (6 atoms, spin-polarised): 7 s (81 k-points) and 21 s (864 k-points) on 4 vCPUs (Intel Xeon).", "PBEsol relaxation (6 atoms, 405 k-points, spin-polarised, 5 steps): 11 s on 4 vCPUs (Intel Xeon).", "PBEsol DFPT electron–phonon coupling with its ground state and Boltzmann resistivity (6 atoms, 486 k-points, 18-point q-mesh, 9,216-point fine k- and q-mesh, spin-polarised): 23 min on 60 vCPUs (Intel Xeon).", "Together these used 23 vCPU-hours."]}}